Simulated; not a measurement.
{"formula": "Hf2Zn", "space_group": "I4/mcm", "property": "electric field gradients and quadrupole couplings", "method": {"name": "r²SCAN", "program": "dft", "known_error": "In our tests on 74 crystals, 83 quadrupole couplings of various elements lay typically 10% from the measured ones, and within 25% four times in five, though small ones can be far off."}, "notes": ["The gradients are for atoms at rest. Vzz is the tensor's principal value of largest size. A coupling is the size of eQVzz/h, for the isotope's tabulated quadrupole moment Q (Stone, IAEA, INDC(NDS)-0833, 2021).", "Spin–orbit coupling is left out, which can move the gradients at and beside Hf. In our tests it moved some heavy elements' by next to nothing, and Bi's in Bi₂Se₃ by over half."], "caution": "Some of these results are doubtful; see the notes after them.", "values": {"sites": {"Hf": {"Vzz_1e21_V_per_m2": 12.4, "asymmetry": 0.56, "isotope": "177Hf", "quadrupole_coupling_size_MHz": 1008, "highest_NQR_line_MHz": 209}, "Zn": {"Vzz_1e21_V_per_m2": 5.59, "asymmetry": 0.0, "Vzz_axis": "along c (towards a neighbouring Zn)", "isotope": "67Zn", "quadrupole_coupling_size_MHz": 16.5, "highest_NQR_line_MHz": 4.95}}}, "structure": {"cell": {"a": 6.921, "c": 4.817}, "sites": [["Hf", "8h", 0.1505, 0.6505, 0], ["Zn", "4a", 0, 0, 0.25]], "relaxed_in": "r²SCAN", "starting_structure": "a calculated one from the Alexandria database"}, "ground_state": {"method": "r²SCAN", "program": "dft", "energy_above_hull_meV_per_atom": 45, "magnetic_order": "none"}, "notes_on_the_results": {"notes": ["At Hf, a coarser mesh of k-points may change the gradient by up to a quarter, or by 0.04 × 10²¹ V/m² where it is small.", "The remaining notes are on the crystal's structure and ground state.", "The crystal lies 45 meV per atom above another structure of this formula, one from the Materials Project in space group I4/mmm."]}, "run_times": {"this_property": ["r²SCAN single point with electric field gradients (6 atoms, 4,000 k-points): 50 s on 16 vCPUs (Intel Xeon).", "r²SCAN single point with electric field gradients (6 atoms, 13×13×13 k-mesh): 62 s on 4 vCPUs (Intel Xeon).", "Together these used 17 vCPU-minutes."]}}